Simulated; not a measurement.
{"formula": "InGa2As3", "space_group": "Cc", "property": "lattice thermal conductivity", "of": {"temperature_K": 600}, "method": {"name": "the phonons' Boltzmann equation with three-phonon, four-phonon and isotope scattering, and wave-like tunnelling between branches, on forces from r²SCAN+rVV10", "program": "The DFT code, phono3py 4.13 and FourPhonon 1.3, with our own scripts for the force constants", "known_error": "In our test of r²SCAN near 300 K on 44 crystals that are bonded in three dimensions, it lay typically 13% above single crystals' measured values and 50% above polycrystals', and one in ten was off by a factor of 2."}, "notes": ["In and Ga are ordered here on sites with like surroundings, over which a real sample may mix them at random. The conductivity is the ordered model's. Scattering by disorder is left out, so the disordered alloy's may be several times lower, above all where it mixes unlike masses.", "The conductivity is a mean over directions, for the perfect lattice as it is at 0 K, whether or not that survives to this temperature.", "The force constants were fitted to the forces in 142 randomly displaced supercells, with Born charges found by perturbation theory with r²SCAN.", "The strongest bonds set the cubic forces' share, which says little of a loosely held atom.", "The carriers' medians are weighted by the heat that each mode carries, and that of the free path needn't be the product of the other two. These medians follow whichever modes still carry the heat, so more scattering can raise them.", "Branches are counted from the lowest at each wavevector.", "The phonons' mesh has 810 wavevectors, and a listed mode's share of the heat is that of all its equivalent wavevectors together. The modes nearest Γ also stand for the longer waves that the mesh misses, so their shares, and those of the lowest frequencies, depend on the mesh. The four-phonon rates are sampled at random, so the lifetime and share of a mode that is scattered mostly that way can be far off.", "Tunnelling between branches is in the conductivity, and is left out of the shares of the heat and of the medians.", "An element's sites are numbered in the order in which the structure lists them.", "Wavevectors q are in the reciprocal axes of the conventional cell."], "caution": "The crystal's structure or ground state is in some doubt; see the notes after the results.", "values": {"conductivity_W_per_m_K": 7.6, "conductivity_by_axis_W_per_m_K": {"a": 8.0, "b": 7.2, "c": 7.5}, "isotopically_pure_conductivity_W_per_m_K": 7.6, "conductivity_in_100_nm_grains_W_per_m_K": 3.9, "conductivity_by_axis_within_one_100_nm_grain_W_per_m_K": {"a": 4.1, "b": 3.6, "c": 3.9}, "frequency_below_which_heat_is_carried_in_100_nm_grains_cm-1": {"50%": 56, "90%": 137}, "percent_of_heat_by_the_lowest_three_branches_in_100_nm_grains": 52, "lattice_thermal_diffusivity_mm2_per_s": 4.5, "isochoric_heat_capacity_MJ_per_m3_K": 1.68, "heat_carriers": {"median_free_path_nm": 110, "median_speed_km_per_s": 2.5, "median_lifetime_ps": 48, "percent_of_heat_capacity_that_carries_half_the_heat": 0.76}, "frequency_below_which_heat_is_carried_cm-1": {"50%": 41, "90%": 113}, "percent_of_heat_by_frequency_cm-1": {"0 to 20": 13, "20 to 40": 36, "40 to 60": 25, "60 to 80": 6, "80 to 100": 6, "100 to 120": 6, "120 to 140": 3, "over 140": 5}, "percent_of_heat_by_branch": {"1": 28, "2": 23, "3": 23, "4": 2, "5": 2, "6": 1, "7 to 36": 22}, "modes_that_carry_the_most_heat": [{"branch": 3, "at": "q = (0, 1/5, 0)", "equivalent_wavevectors": 2, "frequency_cm-1": 26, "speed_km_per_s": 4.7, "lifetime_ps": 140, "percent_of_heat": 2.7}, {"branch": 3, "at": "q = (0, 1/5, 1/9)", "equivalent_wavevectors": 4, "frequency_cm-1": 36, "speed_km_per_s": 4.5, "lifetime_ps": 87, "percent_of_heat": 2.7}, {"branch": 3, "at": "q = (1/9, 1/5, 0)", "equivalent_wavevectors": 4, "frequency_cm-1": 36, "speed_km_per_s": 4.6, "lifetime_ps": 78, "percent_of_heat": 2.4}, {"branch": 3, "at": "q = (1/9, 0, 0)", "equivalent_wavevectors": 2, "frequency_cm-1": 28, "speed_km_per_s": 5.0, "lifetime_ps": 98, "percent_of_heat": 2.1}, {"branch": 3, "at": "q = (1/9, 0, −1/9)", "equivalent_wavevectors": 2, "frequency_cm-1": 28, "speed_km_per_s": 4.3, "lifetime_ps": 120, "percent_of_heat": 1.9}, {"branch": 3, "at": "q = (0, 0, 1/9)", "equivalent_wavevectors": 2, "frequency_cm-1": 28, "speed_km_per_s": 5.0, "lifetime_ps": 82, "percent_of_heat": 1.8}, {"branch": 3, "at": "q = (1/9, 1/5, −1/9)", "equivalent_wavevectors": 4, "frequency_cm-1": 41, "speed_km_per_s": 4.8, "lifetime_ps": 51, "percent_of_heat": 1.7}, {"branch": 1, "at": "q = (1/9, 1/5, 0)", "equivalent_wavevectors": 4, "frequency_cm-1": 19, "speed_km_per_s": 2.8, "lifetime_ps": 130, "percent_of_heat": 1.5}], "heat_capacity_weighted_anharmonic_linewidth_percent_of_frequency": 1.7, "cubic_forces_at_classical_thermal_displacements_percent_of_harmonic": 24, "four_phonon_percent_of_heat_carrying_phonons_scattering": 17, "tunnelling_percent_of_conductivity": 3}, "structure": {"cell": {"a": 7.085, "b": 12.295, "c": 7.073, "beta": 109.27}, "sites": [["In", "4a", 0, 0.086, 0], ["Ga", "4a", 0.0003, 0.417, -0.0001], ["Ga", "4a", 0.4992, 0.246, -0.0006], ["As", "4a", 0.364, 0.4071, 0.1102], ["As", "4a", 0.3675, 0.2399, 0.6302], ["As", "4a", 0.3918, 0.0817, 0.1321]], "relaxed_in": "r²SCAN+rVV10", "starting_structure": "a calculated one from the Alexandria database"}, "ground_state": {"method": "r²SCAN+rVV10", "program": "dft", "energy_above_hull_meV_per_atom": 11, "magnetic_order": "none"}, "notes_on_the_results": {"notes": ["The conductivity would be 22% higher without four-phonon scattering, and 1% lower in the relaxation-time approximation.", "Our own correction for the longest sound waves, which phono3py's mesh samples poorly, gives 13% of the conductivity.", "The grains' walls are taken to scatter every phonon. The conductivity in grains includes 0.22 W/(m K) of tunnelling, which was calculated again with the walls' scattering added to the modes' widths. The values by axis within one grain include tunnelling.", "By the fitted force constants, the lowest optical mode at Γ is 52 cm⁻¹, moving the atoms mostly along a, with 41% of its kinetic energy on In, 40% on As (19% on As3 and 11% on As2) and 19% on Ga (10% on Ga2); and the lowest mode of the waves that double the cell, at q = (0, 0, 1/2), is 44 cm⁻¹, moving the atoms mostly along a, with 43% of its kinetic energy on As (16% on As1 and 15% on As3), 32% on In and 26% on Ga (13% on Ga1 and 13% on Ga2). A mode can be low because its atoms are heavy, so these shares needn't show which atom is held most loosely.", "A separate calculation of its harmonic spectrum, by frozen waves, found no imaginary mode at its own wavevectors.", "The remaining notes are on the crystal's structure and ground state.", "At its size, the gap in r²SCAN+rVV10 is typically 20 to 40% too narrow, by our tests, and can be under half the real one."]}, "run_times": {"this_property": ["Drawing of randomly displaced supercells: 2 s on 4 vCPUs (AMD EPYC).", "r²SCAN+rVV10 single point, 146 runs: from 7 s (36 atoms, 6 k-points) to 44 s (60 atoms, 9 k-points) on 16 vCPUs, summing to 48 min.", "r²SCAN DFPT permittivity and Born charges with their ground state (12 atoms, 135 k-points, further k-points of its own for the field's response): 2.9 min on 16 vCPUs (AMD EPYC).", "phono3py and FourPhonon, phonon Boltzmann transport with three-phonon scattering and randomly sampled four-phonon processes, after a fit of force constants to given forces (12 atoms, 810 three-phonon q-points): 8.8 min on 16 vCPUs (Intel Xeon).", "Together these used 16 vCPU-hours."]}}